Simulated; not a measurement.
{"formula": "LaNi4In", "space_group": "F-43m", "property": "orbital make-up of the electronic states", "method": {"name": "r²SCAN, with Löwdin's projections of the states", "program": "our DFT code", "known_error": "In our tests on 61 crystals, our DFT code and VASP agreed within 0.05 eV on a centre and 1 point on a share nine times in ten, but another choice of orbitals often changes a share by 10 to 60% of itself, and typically moves a centre by 0.1 eV, or by 0.3 for an early metal's d and 0.7 for a metal's p."}, "notes": ["Our DFT code projects the states on free atoms' orbitals, made orthogonal by Löwdin's method, and our own script averages over energy, so counts and shares are approximate.", "A shell's centre is the mean energy of the middle 80% of its filled states, over all its element's atoms, and its marks are the means around their 10% and 90% points. Its count includes its share of the bonds, so a formally empty shell has one too.", "Energies are from the Fermi level, and states are counted down to −12 eV, or −17 for La 5d, In 5s and In 5p. A shell may have gaps between its marks, so its centre is a mean and needn't be a level. Weight in a distant band can pull a mark far out, and the centre too.", "Densities of states are of both spins, and are converged to about 5%, except beside narrow peaks and in dips. Those at the Fermi level are averaged over about 0.1 eV, so beside a steep edge they take in its tail.", "The rest of the states lies in shells that aren't named, such as most elements' outer s, or in no orbital, as between the atoms. Most metals' empty p shells aren't projected on, so their neighbours' counts and shares take in part of that weight.", "The d shell of La is wide enough to take in part of the neighbours' states, so its weight in the filled states and at the Fermi level can be too high.", "The f shell of La is empty in the free atom, so its count is mixed in from other states, and its weight in the filled states and at the Fermi level depends much on the projection.", "These states are calculated without spin–orbit coupling, which would split In 5p."], "caution": "The crystal's structure or ground state is in some doubt; see the notes after the results.", "values": {"filled_shells": {"La 5d": {"electrons_per_atom": 2.8, "centre_eV": -2.99, "lower_mark_eV": -5.8, "upper_mark_eV": -1.1}, "La 4f": {"electrons_per_atom": 0.3, "centre_eV": -1.68, "lower_mark_eV": -3.3, "upper_mark_eV": -0.4}, "Ni 3d": {"electrons_per_atom": 8.9, "centre_eV": -1.69, "lower_mark_eV": -3.0, "upper_mark_eV": -0.7}, "In 5s": {"electrons_per_atom": 1.2, "centre_eV": -6.05, "lower_mark_eV": -8.7, "upper_mark_eV": -1.6}, "In 5p": {"electrons_per_atom": 2.1, "centre_eV": -3.49, "lower_mark_eV": -9.3, "upper_mark_eV": -1.4}}, "states_at_the_fermi_level_per_eV_per_atom": 0.51, "mean_states_per_eV_per_atom_in_ranges_from_the_fermi_level": {"−1.5 to 0 eV": 1.98, "−0.3 to 0 eV": 0.63, "0 to 0.3 eV": 0.58, "0 to 1.5 eV": 0.46}, "shares_at_the_fermi_level_percent": {"Ni 3d": 75, "In 5p": 8, "La 5d": 4, "La 4f": 2, "In 5s": 1, "the rest": 10}, "states_at_the_fermi_level_per_eV_per_atom_of_its_element": {"La 5d": 0.13, "La 4f": 0.047, "Ni 3d": 0.58, "In 5s": 0.028, "In 5p": 0.24}}, "structure": {"cell": {"a": 7.138}, "sites": [["La", "4a", 0, 0, 0], ["Ni", "16e", 0.6231, 0.6231, 0.6231], ["In", "4c", 0.25, 0.25, 0.25]], "relaxed_in": "r²SCAN", "starting_structure": "a calculated one from the Alexandria database"}, "ground_state": {"method": "r²SCAN", "program": "our DFT code", "energy_above_hull_meV_per_atom": 45, "magnetic_order": "none"}, "notes_on_the_results": {"notes": ["Within 1.5 eV of the Fermi level the density of states, per eV and atom and averaged over about 0.1 eV, is highest (3.89) at −1.00 eV. It stays above half of that from −1.63 to −0.68 eV, which reaches beyond those 1.5 eV. Within 1.5 eV of the Fermi level it is lowest (0.051) at +1.30 eV.", "The remaining notes are on the crystal's structure and ground state.", "Another structure of this formula, one built by analogy with a form of LaNi₄Al, in space group Cmmm, lies 20 meV per atom below the crystal."]}, "run_times": {"this_property": ["Our DFT code, r²SCAN single point with density of states (6 atoms, 9×9×9 k-mesh, 16×16×16 k-mesh for the density of states): 47 s on 4 vCPUs (Intel Xeon)."]}}